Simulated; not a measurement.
{"formula": "TlMn3Se5", "space_group": "C2/m", "property": "relaxed structure and formation energy", "method": {"name": "r²SCAN", "program": "our DFT code", "known_error": "On magnetic metals in our tests, it missed measured formation enthalpies by 0.08 eV per atom and volumes by 2% on average. Its competing phases and elements may have used any of our builds. Put on one zero, their energies agreed within 0.13 meV per atom in nine of ten, but about one magnetic run in fifty ended in another state."}, "notes": ["A learned potential took the relaxation's first steps, and DFT finished it. No distortion of lower symmetry was looked for, except any that an order of spins or orbitals brings, so the crystal may be unstable against one.", "The values with spin–orbit coupling rest on a further run, with no atom moved and the spins started along c. All the others leave it out. In our tests on six compounds, our DFT code and VASP differed by 0.01 eV per atom on average in the coupling's effect on the formation energy.", "The hull is built from a list of measured and predicted phases of these elements, in the same method. Most of those were relaxed by a learned potential and then loosely by DFT, which in a few left the potential's cell as it was.", "In our tests the cohesive energies of 22 transition metals missed by 0.4 eV per atom on average, and a compound carries its elements' errors in proportion.", "Without spin–orbit coupling, which lowers free atoms of Tl, Pb, Bi and Po, the cohesive energy is too high.", "The states at the Fermi level are averaged over about 0.1 eV.", "A label such as Mn1 counts that element's sites, in the structure's order.", "The formation energy is relative to hcp Tl, antiferromagnetic δ-Mn (lower in r²SCAN than its usual form) and trigonal Se.", "Our list of phases has no other structure of this formula, so none was compared.", "Without a U, r²SCAN can turn an insulating sulfide or selenide with moments into a metal, as r²SCAN did GaV₄S₈ in our tests, though most such metals had no gap in HSE06 either.", "r²SCAN can give a metal moments that are too large, or that the real one lacks, and can choose the wrong order.", "r²SCAN's large moments on Mn made several metals' volumes over 5% too large in our tests."], "structure": {"cell": {"a": 20.316, "b": 3.756, "c": 12.856, "beta": 122.69}, "sites": [["Tl", "4i", 0.2461, 0, 0.331], ["Mn", "2a", 0, 0, 0], ["Mn", "2c", 0, 0, 0.5], ["Mn", "4i", 0.3339, 0, 0.108], ["Mn", "4i", 0.4775, 0, 0.7213], ["Se", "4i", 0.0749, 0, 0.8898], ["Se", "4i", 0.1006, 0, 0.4328], ["Se", "4i", 0.2445, 0, 0.8741], ["Se", "4i", 0.4162, 0, 0.8459], ["Se", "4i", 0.4252, 0, 0.3492]], "relaxed_in": "r²SCAN", "before_relaxation": {"source": "a guess, made by putting other elements into another crystal's structure, and relaxing or resizing it with learned potentials", "space_group": "C2/m", "cell": {"a": 20.466, "b": 3.732, "c": 12.805, "beta": 122.35}, "sites": [["Tl", "4i", 0.2419, 0, 0.3243], ["Mn", "2a", 0, 0, 0], ["Mn", "2c", 0, 0, 0.5], ["Mn", "4i", 0.3321, 0, 0.1093], ["Mn", "4i", 0.4806, 0, 0.7234], ["Se", "4i", 0.0754, 0, 0.8886], ["Se", "4i", 0.0974, 0, 0.4286], ["Se", "4i", 0.248, 0, 0.8746], ["Se", "4i", 0.417, 0, 0.8459], ["Se", "4i", 0.4237, 0, 0.3496]]}}, "values": {"formation_energy_eV_per_atom": -0.729, "energy_above_hull_meV_per_atom": 7, "cohesive_energy_eV_per_atom": 3.44, "band_gap_eV": 0.0, "states_at_fermi_level_per_eV_per_atom": 0.4, "unenhanced_sommerfeld_coefficient_mJ_per_K2_per_mol_of_atoms": 0.95, "density_g_per_cm3": 6.15, "volume_Å3_per_atom": 22.93, "magnetic_order": "ferromagnetic", "kind_of_order_is_decided_in_this_method": true, "net_moment_μB_per_formula_unit": 12.0, "formation_energy_with_spin_orbit_eV_per_atom": -0.713, "band_gap_with_spin_orbit_eV": 0.0, "states_at_fermi_level_with_spin_orbit_per_eV_per_atom": 0.4, "dimensions_of_bonding": 3, "is_polar": false, "nearest_neighbours_Å": {"Mn–Se": 2.5, "Tl–Se": 3.33}, "neighbours": {"Tl": "8 Se at 3.33 to 3.82 Å and 2 Tl at 3.76 Å", "Mn1 and Mn3": "6 Se at 2.54 to 2.63 Å [MnSe₆ octahedron, angles 85 to 95°]", "Mn2": "6 Se (4 at 2.53 and 2 at 2.61 Å) [MnSe₆ octahedron, angles 84 to 96°]", "Mn4": "6 Se at 2.50 to 2.74 Å [MnSe₆ octahedron, angles 84 to 100°]", "Se1": "5 Mn (1 at 2.58, 2 at 2.63 and 2 at 2.74 Å)", "Se2": "3 Mn (2 at 2.56 and 1 at 2.61 Å) and 3 Tl (2 at 3.50 and 1 at 3.82 Å)", "Se3 and Se4": "3 Mn at 2.50 to 2.59 Å and 2 Tl at 3.33 to 3.39 Å", "Se5": "4 Mn (2 at 2.53, 1 at 2.58 and 1 at 2.62 Å) and 1 Tl at 3.52 Å"}, "shortest_distances_of_other_pairs_Å": {"Mn–Mn": 3.23}, "lowest_mixture_of_other_formulas": [{"formula": "TlMnSe2", "space_group": "Pnma", "share_of_atoms": 0.444, "formation_energy_eV_per_atom": -0.681, "structure_is_from": "our own calculations"}, {"formula": "MnSe2", "space_group": "P-3m1", "share_of_atoms": 0.333, "formation_energy_eV_per_atom": -0.675, "structure_is_by_analogy": true}, {"formula": "MnSe", "space_group": "F-43m", "share_of_atoms": 0.222, "formation_energy_eV_per_atom": -0.94, "structure_is_from": "the Materials Project"}], "energy_above_that_mixture_meV_per_atom": 7}, "notes_on_the_results": {"notes": ["Through its 8 Se, Tl shares faces with 2 Tl and 1 Mn, edges with 2 Tl and 6 Mn, and corners with 10 Mn. Through its 6 Se, each Mn shares faces with 0 to 1 Tl and 0 to 1 Mn, edges with 0 to 4 Tl and 4 to 6 Mn, and corners with 2 to 4 Tl and 2 to 6 Mn (Mn–Se–Mn 128 to 135°).", "The MnSe₂ in the mixture lies 46 meV per atom below a measured form, which is in space group Pa-3 (COD 1010097).", "The MnSe in the mixture lies 40 meV per atom below its usual form, which is in space group Fm-3m (COD 1541251).", "The relaxed crystal is itself among the listed phases, one built by analogy with a form of TlCr₃Se₅."]}, "run_times": {"relaxation_and_ground_state": ["The learned potential PET-OMat, first guess at the structure, which DFT may not use (18 atoms): 13 s on 4 vCPUs (AMD EPYC).", "Our DFT code, r²SCAN single point (18 atoms, 24 k-points, spin-polarised): 38 s on 4 vCPUs (Intel Xeon).", "Our DFT code, r²SCAN single point, 29 runs (spin-polarised): from 17 s (18 atoms, 135 k-points, light settings) to 2.4 min (72 atoms, 36 k-points, light settings) on 16 vCPUs, summing to 22 min.", "Our DFT code, r²SCAN relaxation, 7 runs (spin-polarised): from 65 s (18 atoms, 216 k-points, 3 steps) to 7.6 min (36 atoms, 48 k-points, 15 steps) on 16 vCPUs (Intel Xeon), summing to 23 min.", "Our DFT code, r²SCAN single point with band energies, 3 runs (18 atoms, 216 k-points, spin-polarised): from 59 s (bands at 15 k-points) to 2.1 min (bands at 168 k-points) on 16 vCPUs (Intel Xeon), summing to 5.0 min.", "Our DFT code, r²SCAN single point with density of states (18 atoms, 48 k-points, 384-point k-mesh for the density of states, spin-polarised): 42 s on 16 vCPUs (Intel Xeon).", "Our DFT code, r²SCAN+SOC single point with density of states (18 atoms, 48 k-points, 384-point k-mesh for the density of states): 3.3 min on 16 vCPUs (Intel Xeon).", "Together these used 15 vCPU-hours."]}}